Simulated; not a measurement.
{"formula": "Ba3Au4", "space_group": "Immm", "property": "Mössbauer parameters", "of": {"nucleus": "197Au"}, "method": {"name": "r²SCAN", "program": "dft", "known_error": "Those of linear gold(I) were 11 to 38% too small, and those of square-planar gold(III) up to 1.9 mm/s off, most of all where the measured one is near zero."}, "notes": ["Spin–orbit coupling is left out, which can move the gradients at and beside Au. In our tests it moved some heavy elements' by next to nothing, and Bi's in Bi₂Se₃ by over half.", "The line was fitted to shifts from −1.47 to +2.45 mm/s, so one outside that range may be further off."], "structure": {"cell": {"a": 4.447, "b": 4.718, "c": 21.268}, "sites": [["Ba", "2a", 0, 0, 0], ["Ba", "4j", 0.5, 0, 0.3181], ["Au", "4i", 0, 0, 0.4344], ["Au", "4j", 0.5, 0, 0.1482]], "relaxed_in": "r²SCAN", "starting_structure": "a guess, made by putting other elements into another crystal's structure, and relaxing or resizing it with learned potentials"}, "values": {"sites": {"Au1": {"isomer_shift_mm_per_s": null, "quadrupole_splitting_mm_per_s": 2.44, "Vzz_1e21_V_per_m2": 22.3, "asymmetry": 0.43, "Vzz_axis": "along a"}, "Au2": {"isomer_shift_mm_per_s": null, "quadrupole_splitting_mm_per_s": 2.19, "Vzz_1e21_V_per_m2": 19.9, "asymmetry": 0.47, "Vzz_axis": "along a"}}}, "ground_state": {"method": "r²SCAN", "program": "dft", "energy_above_hull_meV_per_atom": 2, "magnetic_order": "none"}, "notes_on_the_results": {"notes": ["The parameters are for atoms at rest. Velocities are for the γ ray of 77.3 keV. The splitting has the sign of eQVzz, for the ground level's tabulated quadrupole moment Q of +547 mb (Stone, IAEA, INDC(NDS)-0833, 2021). A site's number counts its element's sites in the structure's order.", "At Au1 the isomer shift comes out as +6.11 mm/s.", "At Au2 the isomer shift comes out as +6.65 mm/s.", "By Löwdin's projections in the DFT code, Au1's d orbitals hold 9.74 electrons, and dxy + dx²−y² − (dxz + dyz)/2 − dz² is 0.00, with z along the axis of Vzz; Au2's d orbitals hold 9.72 electrons, and dxy + dx²−y² − (dxz + dyz)/2 − dz² is 0.00, with z along the axis of Vzz. These counts move charge from anions to cations, so they compare only between sites with like neighbours, and to about 0.03 electron. A positive imbalance makes Vzz more positive, but uneven p orbitals, which aren't counted, often outweigh it.", "The isomer shift is against a source in Pt, from the density at the nucleus by a straight line that is fitted to the measured shifts of 12 sites. It misses those by nearly a fifth of their range, so the shift isn't given as a value."]}, "run_times": {"this_property": ["r²SCAN single point with electric field gradients (7 atoms, 1,944 k-points): 3.0 min on 4 vCPUs (Intel Xeon).", "r²SCAN single point with electric field gradients on a coarser k-mesh as a check (7 atoms, 784 k-points): 67 s on 4 vCPUs (Intel Xeon).", "r²SCAN single point (7 atoms, 432 k-points): 28 s on 4 vCPUs (AMD EPYC).", "Together these used 18 vCPU-minutes."]}}